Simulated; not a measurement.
{"kind": "the pinning of a ferroelectric domain wall by a point defect", "material": "AlN", "phase": "wurtzite (P6₃mc), whose non-polar parent has flat hexagonal layers. That phase is assumed, and needn't be the stable one, nor switch in practice", "condition": "a bulk crystal strained across its polar axis, by +4% in both directions, with c relaxed, as in a film", "wall": "180° wall on (21-30), an IDB* with a kink every 2½ cells, whose step moves those kinks", "defect": "B in place of Al, neutral", "site": "at (0.333, 0.667, 0) of the non-polar parent's cell", "method": "Plane-wave PAW DFT at 0 K, with no applied field and no zero-point energy, in our DFT code, whose builds are named with the runs below. The main method is r²SCAN+rVV10, on whose forces the structures were relaxed. The periodic cell has 216 sites and two walls, and is 29 Å long. Its vectors are held at the clean cell's, midway through a step. The defect repeats every 8.5 Å along the wall, one to 83 Å², and every energy is for that area. One wall was put at 8 places, 1.1 Å apart. At each, the defect began on its own site, wherever the switching had carried that, and its diffusion wasn't searched. Deep in a domain the defect lies 8.8 Å or more from either wall. Each time DFT relaxed it, the learned potential PET-MAD then relaxed 11 shaken copies, and DFT tried the lowest other forms that it found, and those from the wall's other places, if any. A wall's stated distance leaves out any slide or lean of under a fifth of a step. At its lowest place, the host's moves and any empty site count from a clean cell whose wall lies only about there, which can shift them by 0.1 Å or more. A climbing elastic band joins each place to the next. It began on the clean wall's path, and on another too where PET-MAD found a lower one from other orders of the moving rows. The values in r²SCAN, PBEsol, LDA and HSE06 are single points on the main method's structures, stretched to each one's own lattice, which tend to agree better than separate relaxations would. Our DFT code's energies are on a shifted 2×2×1 k-mesh, at a cutoff of 540 eV (510 in HSE06). Its search for lower electronic states was on for each of those points, which were closed shells, without spin.", "numerical_checks": "For 55 cases in AlN, GaN and ZnO, a cell of 1.5 or 2 times the area, with longer columns, changed 54 bindings by 0.012 eV on average (7% of their mean size, and 0.15 eV at most, though some under 0.04 eV rose by half or more), and one by 0.22 eV, or 46% (GaN's N vacancy with a charge of +3, which took another form in the wider cell). But the barrier through the defect, less the clean wall's, fell in 46 of the 47 that have one, on average by about 100% of its mean size, and in nine enough to change its sign. For three defects in PbTiO₃, at 2.25 times the area, those two changes were 27% and 87%. For six at HfO₂'s Pbca wall, at twice the area, they were 7% and 104%, and for a charged vacancy the second changed sign. At another of HfO₂'s (010) walls three bindings fell by 8 to 38%, most for a charged vacancy that had held the wall partway through a step. So barriers, and such bindings, hold only for the cell that is named. Other walls of fluorites, and the niobates, hadn't been compared so. In 16 cases VASP's bindings on the same structures differed by 4% on average. Three times as many shaken copies changed none of 15 defects in AlN, HfO₂ and PbTiO₃ by over 1 meV, but shakes can miss a lower form altogether. Only fluorites can have had such starts, and the method says if they did. ", "series": ["The 180° wall on (21-30), an IDB* with a kink every 2½ cells, whose step moves those kinks, in AlN, a bulk crystal strained across its polar axis, by +4% in both directions, with c relaxed, as in a film, with a defect at (0.333, 0.667, 0) of the non-polar parent's cell, in a supercell of 216 sites, changing the defect", "The 180° wall on (21-30), an IDB* with a kink every 2½ cells, whose step moves those kinks, in AlN, with B in place of Al, neutral, at (0.333, 0.667, 0) of the non-polar parent's cell, changing the biaxial strain"], "lab_check": "No measured barrier or binding energy was found, nor any directly measured wall energy, so those are unchecked. The main method met five of six marks on walls' structure and gap, which were set beforehand. At GaN's (10-10) wall one domain's Ga layers lie 7.5 pm along c from the other's N layers, against a measured 8 ± 1 (7% less), and the wall expands by 4.7 pm, against 0 ± 4, which is the miss (1.7% of the planes' spacing; Labat et al., doi:10.1021/acsnano.5b03857). That plane is lower than (11-20), as is seen. The gap there is unchanged within 0.4%, where luminescence suggests a fall of 0.55% (arXiv:1607.04036). That met its mark only barely, so small changes of a gap shouldn't be trusted. In GaN with 31% Sc, the steps between facing columns are 2% larger for the metals, and 15% smaller for N, than those imaged in a film that its authors modelled at that share (arXiv:2312.08645).", "frame": "The wall lies in the xy plane, with the domain A above it and B below, and a step moves it upwards, so that B grows. From the non-polar parent, A's cations are shifted against its anions towards +x, and B's towards −x, and at a 90° wall both towards +z as well. A row is a line of atoms along x.", "meanings": "The binding energy is how far the lowest of the wall's places lies below the defect deep in the domain that it prefers. It's about zero or negative for a defect that repels the wall. The highest climb is the largest rise from any place to a later one as the wall passes, where steps beyond those calculated are taken to have the clean barrier.", "binding_energy_eV": {"r²SCAN+rVV10": 0.208, "r²SCAN": 0.257, "PBEsol": 0.093, "LDA": 0.083, "HSE06": 0.214}, "energy_deep_in_B_less_that_deep_in_A_eV": {"r²SCAN+rVV10": 0.0, "r²SCAN": 0.0, "PBEsol": 0.0, "LDA": 0.0, "HSE06": 0.0}, "clean_wall's_barrier_eV": {"r²SCAN+rVV10": 0.665, "r²SCAN": 0.678, "PBEsol": 0.581, "LDA": 0.598, "HSE06": 0.654}, "barrier_of_the_step_through_the_defect_upwards_and_downwards_eV": {"r²SCAN+rVV10": [0.656, 0.686], "r²SCAN": [0.698, 0.73], "PBEsol": [0.559, 0.584], "LDA": [0.546, 0.57], "HSE06": [0.68, 0.713]}, "highest_climb_to_pass_the_defect_upwards_and_downwards_eV": {"r²SCAN+rVV10": [0.873, 0.873], "r²SCAN": [0.935, 0.935], "PBEsol": [0.674, 0.674], "LDA": [0.681, 0.69], "HSE06": [0.868, 0.869]}, "agreement": "The methods agree on the sign of the defect's binding energy to the wall, and span 68% of the largest value. The methods disagree on the sign of the barrier of the step through the defect, as the mean of its two directions, less the clean wall's, and span 195% of the largest value. The methods agree on the sign of the highest climb to pass the defect, in the harder direction, less the clean wall's barrier, and span 64% of the largest value.", "as_the_wall_passes": {"states": ["defect deep in A", "wall 3.5 Å below the defect", "top of band 1", "wall 2.5 Å below the defect", "top of band 2", "wall 1.4 Å below the defect", "top of band 3", "wall 0.4 Å below the defect", "top of band 4", "wall 0.7 Å above the defect", "top of band 5", "wall 1.8 Å above the defect", "top of band 6", "wall 2.8 Å above the defect", "top of band 7", "wall 3.9 Å above the defect", "defect deep in B"], "energies_eV": {"r²SCAN+rVV10": [0.0, 0.0, 0.627, -0.034, 0.533, -0.115, 0.436, -0.178, 0.478, -0.208, 0.432, -0.078, 0.568, -0.034, 0.628, 0.003, 0.0], "r²SCAN": [0.0, 0.001, 0.64, -0.033, 0.504, -0.16, 0.4, -0.225, 0.473, -0.257, 0.399, -0.078, 0.581, -0.033, 0.641, 0.004, 0.0], "PBEsol": [0.0, -0.002, 0.539, -0.036, 0.551, -0.007, 0.466, -0.068, 0.49, -0.094, 0.457, -0.083, 0.482, -0.036, 0.54, 0.002, 0.0], "LDA": [0.0, -0.002, 0.556, -0.037, 0.606, 0.035, 0.524, -0.026, 0.52, -0.05, 0.514, -0.084, 0.497, -0.037, 0.557, 0.002, 0.0], "HSE06": [0.0, 0.0, 0.614, -0.035, 0.521, -0.116, 0.421, -0.181, 0.499, -0.214, 0.414, -0.083, 0.554, -0.035, 0.615, 0.003, 0.0]}}, "in_r²SCAN+rVV10": {"clean_wall_energy_mJ_per_m2": 236, "single_domain": {"lattice_Å": {"a": 3.228, "c": 4.846}, "tensile_stress_GPa": {"a": 16.4, "c": 0.0}, "change_of_polarisation_as_the_wall_passes_by_Berry_phases_µC_per_cm2": 232.2}, "deep_in_A": {"B in place of Al": {"distances_to_the_nearest_counter_ions_Å": [1.6, 1.73, 1.74, 1.76, 3.09], "Bader_charge": 2.13}, "furthest_move_of_a_host_atom": "N, by 0.22 Å"}, "deep_in_B": {"B in place of Al": {"distances_to_the_nearest_counter_ions_Å": [1.6, 1.73, 1.74, 1.76, 3.09], "Bader_charge": 2.13}, "furthest_move_of_a_host_atom": "N, by 0.22 Å"}, "at_the_lowest_of_the_wall's_places": {"B in place of Al": {"distances_to_the_nearest_counter_ions_Å": [1.52, 1.55, 1.57, 2.64, 3.18], "Bader_charge": 2.24}, "furthest_move_of_a_host_atom": "N, by 0.28 Å"}}, "from_the_last_filled_level_to_the_first_empty_one_on_the_k-mesh_deep_in_A_deep_in_B_and_at_the_lowest_place_eV": {"r²SCAN+rVV10": [4.84, 4.84, 4.43], "HSE06": [5.6, 5.6, 5.17], "with_the_walls_and_no_defect": {"r²SCAN+rVV10": 4.87, "HSE06": 5.62}}, "structure_in_r²SCAN+rVV10": {"about": "The atoms within 3.9 Å of the defect at the lowest of the wall's places, in Å from it.", "atoms": ["B 0.000 0.000 0.000", "N -1.476 -0.249 0.283", "N 0.608 1.306 0.565", "N 0.614 -0.768 -1.223", "N 0.371 -1.703 1.985", "Al -2.170 1.512 0.709", "Al -2.214 -0.919 -1.396", "Al -1.448 -1.575 1.830", "Al 0.162 0.351 -2.801", "Al 0.168 2.744 -0.717", "Al 2.553 -0.890 -1.311", "Al 2.562 1.420 0.681", "N 3.142 -0.328 0.375", "Al 0.167 -2.729 -1.652", "N -1.734 0.315 -2.803", "N -1.723 2.749 -0.695", "Al 0.729 2.022 2.550", "N 0.695 2.156 -2.465", "N -1.721 -2.743 -1.722", "Al 0.819 -3.413 1.538", "Al 0.828 -1.004 3.620"]}, "run_times": ["r²SCAN+rVV10 relaxation of the unit cell in our DFT code, with starts or steps proposed by the learned potential PET-MAD, and its Berry phases, 2 runs (4 atoms): 26 to 50 s each on 8 vCPUs (AMD EPYC).", "r²SCAN+rVV10 relaxations and elastic bands of a clean wall in our DFT code, with starts or steps proposed by the learned potential PET-MAD (108 atoms): 762 s on 8 vCPUs (AMD EPYC).", "r²SCAN+rVV10 single points in our DFT code, with a search for lower electronic states (108 atoms): 97 s on 8 vCPUs (AMD EPYC).", "r²SCAN+rVV10 relaxations and elastic bands of the clean wall in the defect's cell, in our DFT code, with starts or steps proposed by the learned potential PET-MAD (216 atoms): 2,131 s on 16 vCPUs (AMD EPYC).", "r²SCAN+rVV10 relaxations of the defect with the wall at one place, in our DFT code, with starts or steps proposed by the learned potential PET-MAD, 10 runs (216 atoms): 134 to 351 s each on 16 vCPUs (AMD EPYC, Intel Xeon).", "r²SCAN+rVV10 relaxations in our DFT code, where the defect's forms at the wall's places differed, from each other's (216 atoms): 830 s on 16 vCPUs (Intel Xeon).", "r²SCAN+rVV10 elastic bands of one step of the wall, in our DFT code, with starts or steps proposed by the learned potential PET-MAD, 7 runs (216 atoms): 1,327 to 3,953 s each on 16 vCPUs (AMD EPYC, Intel Xeon).", "r²SCAN+rVV10 single points in our DFT code, with a search for lower electronic states, 2 runs (216 atoms): 390 to 577 s each on 16 vCPUs (AMD EPYC).", "r²SCAN relaxation of the unit cell in our DFT code, with starts or steps proposed by the learned potential PET-MAD, and its Berry phases, 2 runs (4 atoms): 22 to 28 s each on 8 vCPUs (AMD EPYC).", "r²SCAN single points in our DFT code, with a search for lower electronic states, 2 runs (216 atoms): 291 to 442 s each on 16 vCPUs (AMD EPYC).", "PBEsol relaxation of the unit cell in our DFT code, with starts or steps proposed by the learned potential PET-MAD, and its Berry phases, 2 runs (4 atoms): 20 to 32 s each on 8 vCPUs (AMD EPYC).", "PBEsol single points in our DFT code, with a search for lower electronic states, 2 runs (216 atoms): 179 to 726 s each on 16 vCPUs (AMD EPYC, Intel Xeon Platinum 8375C).", "LDA relaxation of the unit cell in our DFT code, with starts or steps proposed by the learned potential PET-MAD, and its Berry phases, 2 runs (4 atoms): 17 to 19 s each on 8 vCPUs (AMD EPYC).", "LDA single points in our DFT code, with a search for lower electronic states, 2 runs (216 atoms): 158 to 726 s each on 16 vCPUs (AMD EPYC, Intel Xeon Platinum 8375C).", "HSE06 relaxation of the unit cell in our DFT code, with starts or steps proposed by the learned potential PET-MAD, 2 runs (4 atoms): 19 to 23 s each on 8 vCPUs (AMD EPYC).", "HSE06 single points in our DFT code, with a search for lower electronic states (216 atoms): 3,358 s on 16 vCPUs (AMD EPYC).", "HSE06 single points in our DFT code, with a search for lower electronic states (216 atoms): 185 s on one H100."]}